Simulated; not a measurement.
{"formula": "Sc3.75Mn1.25Ge3", "space_group": "P6_3/mcm", "property": "random alloy", "of": {"alloy": "(Sc1-xMnx)5Ge3", "x": 0.25}, "method": {"name": "r²SCAN on a special quasirandom cell of 64 atoms, at 0 K and without the entropy of mixing", "program": "The DFT code, and icet 4.0 for the arrangement", "known_error": "We have no test on such alloys, and in our tests on eight alloys of two metals, the mixing energy missed the measured or fitted one by 17 meV per atom on average, and by 48 in Cu–Au."}, "notes": ["In our tests on metals, r²SCAN made strong magnets' moments 14% too large on average, and gave moments to many that have no magnetic order, which can also shift a mixing energy.", "Mn is spread evenly over 2 kinds of site, though real atoms may prefer one."], "values": {"mixing_energy_meV_per_atom": 30.8, "interaction_parameter_eV_per_shared_site": 0.263, "formation_energy_eV_per_atom": -0.707, "net_spin_moment_μB_per_atom": 0.57, "mean_sizes_of_spin_moments_in_atomic_spheres_μB": {"Mn": 3.98, "Sc": 0.06}, "density_g_per_cm3": 4.94, "volume_Å3_per_atom": 19.14, "volume_above_vegards_law_percent": 3.7}, "structure": {"cell": {"a": 7.807, "c": 5.802}, "sites": [[{"Sc": 0.75, "Mn": 0.25}, "4d", "1/3", "2/3", 0], [{"Sc": 0.75, "Mn": 0.25}, "6g", 0.245, 0, 0.25], ["Ge", "6g", 0.6081, 0, 0.25]], "relaxed_in": "r²SCAN", "starting_structure": "one between the relaxed Sc5Ge3 and Mn5Ge3, both begun in the structure of Sc5Ge3, which is a calculated one from the Materials Project"}, "ground_state": {"method": "r²SCAN", "program": "dft", "energy_above_hull_meV_per_atom": 107}, "notes_on_the_results": {"notes": ["Among measured and predicted phases the hull is of ScMnGe (Pnma), Sc4Ge3 (I-43d) and Sc5Ge3 (P6_3/mcm), and lies 76 meV per atom below the end members in this structure, from which the mixing energy is taken.", "The mixing energy takes the end members on the cell's own k-points, and would be 30.8 meV per atom with them on their usual meshes. In our tests on small cells of metals, the k-points left errors of up to 4 meV per atom in the mixing energy.", "The cell's spins were started in the ferromagnetic order that was found for Mn5Ge3. No other start was tried, so a lower state may exist, and a real alloy's spins may be disordered. The mixing energy is taken from each end member's own lowest state, which for Sc5Ge3 has no moments.", "The structure is the supercell's average, in Sc5Ge3's symmetry, and the atoms lie up to 0.18 Å from its sites. A learned potential took the relaxation's first steps, and DFT finished it.", "The formation energy is relative to antiferromagnetic δ-Mn (lower in r²SCAN than its usual form), hcp Sc (ferromagnetic in r²SCAN, unlike the real metal; the moments lower that metal by about 40 meV per Sc atom) and diamond Ge."]}, "run_times": {"this_property": ["r²SCAN single point, 8 runs (16 atoms): from 24 s (6×6×6 k-mesh, light settings) to 61 s (150 k-points, spin-polarised, light settings) on 4 vCPUs, summing to 5.3 min.", "r²SCAN single point, 4 runs: from 6 s (16 atoms, 150 k-points, light settings) to 38 s (32 atoms, 108 k-points, spin-polarised, light settings) on 16 vCPUs, summing to 79 s.", "r²SCAN single point (16 atoms, 150 k-points, spin-polarised, light settings): 3 s on one H100 GPU.", "r²SCAN relaxation (16 atoms, 175 k-points, 5 steps): 30 s on 4 vCPUs (Intel Xeon Platinum 8259CL).", "r²SCAN single point with band energies (16 atoms, 175 k-points, bands at 92 k-points): 54 s on 4 vCPUs (Intel Xeon Platinum 8259CL).", "The learned potential PET-OMat, first guess at the structure, which DFT may not use (16 atoms): 10 s on 4 vCPUs (AMD EPYC).", "r²SCAN single point, 8 runs (16 atoms, spin-polarised): from 19 s to 34 s (both of those: 175 k-points, light settings) on 4 vCPUs (AMD EPYC), summing to 3.2 min.", "r²SCAN single point, 11 runs: from 12 s (16 atoms, 175 k-points, spin-polarised, light settings) to 11 min (64 atoms, 84 k-points, spin-polarised) on 16 vCPUs (AMD EPYC), summing to 16 min.", "r²SCAN relaxation, 5 runs (spin-polarised): from 23 s (16 atoms, 216 k-points, 6 steps) to 16 min (64 atoms, 40 k-points, 6 steps) on 16 vCPUs (AMD EPYC), summing to 19 min.", "r²SCAN single point with band energies (16 atoms, 480 k-points, bands at 104 k-points, spin-polarised): 30 s on 16 vCPUs (AMD EPYC).", "The learned potential PET-OMat, relaxations of the shaken end members, with the choice of their supercell (64 atoms): 27 s on 4 vCPUs (AMD EPYC).", "icet and the learned potential PET-OMat, search for a special quasirandom structure, and its relaxation to start DFT from (64 atoms): 30 s on 4 vCPUs (Intel Xeon).", "Together these used 10 vCPU-hours and 3 s of an H100.", "Its runs, timed or not, include those on its pure end members."]}}